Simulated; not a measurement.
{"formula": "NaBC4O8", "space_group": "Cmcm", "property": "band gap under pressure", "method": {"name": "r²SCAN, from cells of slightly less and more volume with the shape and atoms relaxed, at 0 K", "program": "dft", "known_error": "In our tests of r²SCAN on nine mostly stiff crystals without moments, the gap's dE/d ln V was on average 1.0 eV from the measured one and its dE/dP 7 meV per GPa, though a soft crystal's error per GPa can be many times that."}, "notes": ["The remaining notes are on the crystal's structure and ground state.", "The gap in r²SCAN is typically 20 to 30% too narrow, by our tests."], "caution": "Some of these results are doubtful; see the notes after them.", "structure": {"cell": {"a": 8.075, "b": 10.301, "c": 7.795}, "sites": [["Na", "4c", 0, 0.068, 0.25], ["B", "4c", 0, 0.5671, 0.25], ["C", "8f", 0, 0.2247, 0.652], ["C", "8g", 0.0948, 0.3587, 0.25], ["O", "8f", 0, 0.1288, 0.5632], ["O", "8f", 0, 0.3465, 0.5997], ["O", "8g", 0.1458, 0.48, 0.25], ["O", "8g", 0.1793, 0.2621, 0.25]], "relaxed_in": "r²SCAN", "starting_structure": "a measured one from the Crystallography Open Database"}, "values": {"gap_slope_with_pressure_meV_per_GPa": -47.7, "gap_slope_with_log_volume_eV": 0.91, "least_direct_gap_slope_with_log_volume_eV": 0.82, "hydrostatic_bulk_modulus_GPa": 19.1}, "ground_state": {"method": "r²SCAN", "program": "dft", "energy_above_hull_meV_per_atom": 82, "band_gap_eV": 4.04, "magnetic_order": "none"}, "notes_on_the_results": {"notes": ["With 2% less and more volume (steps of 0.02 in ln V), and the shape and atoms relaxed, the pressure changes by +0.41 and −0.35 GPa, which is a bulk modulus of 19.1 GPa. Each 1% of volume changes a by 0.53%, b by 0.09% and c by 0.38%.", "The r²SCAN gap changes by −19 meV when squeezed and by +18 meV when stretched, so dE/d ln V is 0.91 eV and dE/dP is −47.7 meV per GPa.", "The least direct gap changes by −17 meV when squeezed and by +16 meV when stretched, so its dE/d ln V is 0.82 eV and its dE/dP is −42.7 meV per GPa.", "A slope of under 1 eV in the volume is within the method's error, so even its sign is unsure."]}, "run_times": {"this_property": ["r²SCAN relaxation in a fixed cell, 6 runs (28 atoms, 128 k-points): from 10 s (1 step) to 28 s (7 steps) on 16 vCPUs (AMD EPYC), summing to 1.8 min.", "r²SCAN single point with band energies, 3 runs (28 atoms, 32 k-points, bands at 40 k-points): 7 to 9 s each on 16 vCPUs (AMD EPYC), summing to 24 s.", "Together these used 35 vCPU-minutes."]}}